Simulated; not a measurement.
{"material": "amorphous Y₀.₉Si₀.₁O₁.₅₅ on GaN", "family": "amorphous insulators on GaN and silicon carbide", "design": {"channel": "GaN", "host": "Y", "guest": "Si", "share": 0.1, "nitrogen": 0}, "what": "one periodic stack of amorphous Y₀.₉Si₀.₁O₁.₅₅ and GaN(0001), with two interfaces", "formula": "Ga120Y36H18N120O71Si4", "method": "Quenched from the melt with the learned potential PET-MAD, and partly relaxed in r²SCAN with the channel's inner planes held. The barriers use this stack's line-up, HSE06 edges for the channel, and dielectric-dependent PBE0 edges for the vibrating glass. The channel is two mirrored halves, whose backs are capped with hydrogen and face each other across a gap.", "check_against_measurements": {"summary": "Barriers for holes were compared with 18 photoemission values from three groups, mostly of simple oxides on GaN. A change of insulator within one group's values was 0.63 eV off, against 1.03 eV for predicting no change, but among the metal oxides alone it was hardly better than predicting no change. Barriers for electrons failed the same check (1.6 eV off, no better than no change), and oxynitrides, the interface's own dipole and the other properties are unchecked.", "properties": {"barrier for holes": {"bar": "missed, with an error in a change of 0.63 eV, where 0.5 was allowed and predicting no change gives 1.03", "least_change_taken_as_resolved": "0.65 eV"}}, "failed": {"barrier for electrons": "an error in a change of 1.63 eV, against a bar of 0.50 and 1.60 for predicting no change"}}, "known_limit": "Against 12 measured cases on GaN and SiC, ten of this method's conduction edges were within about 0.8 eV, as often high as low. MgO's was about 3 eV too low, and that of an oxide of Al and Ti 1.5 eV too high. So a change in the barrier for electrons between insulators was no better than predicting none.", "caveats": ["By our own rule, a cell is partly crystallised if its cations' strongest Bragg peak is over half a perfect crystal's. Glassy ones have 0.15 to 0.4 of it, and some lie between.", "The hybrid's gaps of these glasses can miss those of real films by about 2 eV either way. Silica's is 9.9 eV against a measured 8.9 (Afanas'ev and Stesmans, 2000), and MgO's barriers on GaN are 2.3 eV for holes and 0.1 for electrons, against a measured 1.2 and 2.8 (Supardan and colleagues, 2019)."], "quench_ps": 13.8, "partly_crystallised": false, "strongest_bragg_peak_of_the_cations": 0.302, "barriers_ev": {"electrons": 1.311, "holes": 1.56}, "r2scan_gap_at_one_k_point_ev": 2.288, "largest_force_left_ev_angstrom": 0.11, "structure_from_learned_potential": {"lattice_angstrom": [[9.567, 5.524, 0.0], [-9.567, 5.524, 0.0], [0.0, 0.0, 45.811]], "sites_fractional": [["Ga", 0.0007, 0.508, 0.6123], ["Ga", 0.1737, 0.8372, 0.6141], ["Ga", 0.0006, 0.9941, 0.6133], ["Ga", 0.166, 0.3243, 0.6122], ["Ga", 0.322, 0.6494, 0.6131], ["Ga", 0.3332, 0.1674, 0.6138], ["Ga", 0.5071, 0.5057, 0.6124], ["Ga", 0.6653, 0.8404, 0.6143], ["Ga", 0.4929, 0.9928, 0.6125], ["Ga", 0.6635, 0.3286, 0.6034], ["Ga", 0.8322, 0.6681, 0.6139], ["Ga", 0.8389, 0.1789, 0.6129], ["N", 0.1677, 0.6692, 0.5981], ["N", 0.3348, 0.0043, 0.5982], ["N", 0.1661, 0.1601, 0.5979], ["N", 0.3342, 0.4912, 0.5982], ["N", 0.492, 0.8245, 0.5994], ["N", 0.4994, 0.3347, 0.598], ["N", 0.6703, 0.6751, 0.5989], ["N", 0.8351, 0.0065, 0.6002], ["N", 0.6636, 0.1608, 0.5978], ["N", 0.8294, 0.4992, 0.598], ["N", 0.0013, 0.8271, 0.5986], ["N", 0.0066, 0.3417, 0.5986], ["Ga", 0.1676, 0.668, 0.556], ["Ga", 0.333, 0.0004, 0.556], ["Ga", 0.1663, 0.1654, 0.5558], ["Ga", 0.3331, 0.499, 0.5559], ["Ga", 0.4989, 0.8314, 0.5565], ["Ga", 0.4972, 0.3332, 0.5549], ["Ga", 0.6677, 0.6685, 0.5563], ["Ga", 0.8338, 0.0004, 0.5568], ["Ga", 0.6663, 0.1634, 0.5547], ["Ga", 0.8353, 0.5025, 0.5549], ["Ga", 0.0008, 0.8326, 0.5564], ["Ga", 0.0015, 0.3347, 0.556], ["N", 0.0, 0.5, 0.5418], ["N", 0.1667, 0.8333, 0.5418], ["N", 0.0, 0.0, 0.5418], ["N", 0.1667, 0.3333, 0.5418], ["N", 0.3333, 0.6667, 0.5418], ["N", 0.3333, 0.1667, 0.5418], ["N", 0.5, 0.5, 0.5418], ["N", 0.6667, 0.8333, 0.5418], ["N", 0.5, 0.0, 0.5418], ["N", 0.6667, 0.3333, 0.5418], ["N", 0.8333, 0.6667, 0.5418], ["N", 0.8333, 0.1667, 0.5418], ["Ga", 0.0, 0.5, 0.4991], ["Ga", 0.1667, 0.8333, 0.4991], ["Ga", 0.0, 0.0, 0.4991], ["Ga", 0.1667, 0.3333, 0.4991], ["Ga", 0.3333, 0.6667, 0.4991], ["Ga", 0.3333, 0.1667, 0.4991], ["Ga", 0.5, 0.5, 0.4991], ["Ga", 0.6667, 0.8333, 0.4991], ["Ga", 0.5, 0.0, 0.4991], ["Ga", 0.6667, 0.3333, 0.4991], ["Ga", 0.8333, 0.6667, 0.4991], ["Ga", 0.8333, 0.1667, 0.4991], ["N", 0.1667, 0.6667, 0.4851], ["N", 0.3333, 1.0, 0.4851], ["N", 0.1667, 0.1667, 0.4851], ["N", 0.3333, 0.5, 0.4851], ["N", 0.5, 0.8333, 0.4851], ["N", 0.5, 0.3333, 0.4851], ["N", 0.6667, 0.6667, 0.4851], ["N", 0.8333, 1.0, 0.4851], ["N", 0.6667, 0.1667, 0.4851], ["N", 0.8333, 0.5, 0.4851], ["N", 0.0, 0.8333, 0.4851], ["N", 1.0, 0.3333, 0.4851], ["Ga", 0.1667, 0.6667, 0.4424], ["Ga", 0.3333, 1.0, 0.4424], ["Ga", 0.1667, 0.1667, 0.4424], ["Ga", 0.3333, 0.5, 0.4424], ["Ga", 0.5, 0.8333, 0.4424], ["Ga", 0.5, 0.3333, 0.4424], ["Ga", 0.6667, 0.6667, 0.4424], ["Ga", 0.8333, 1.0, 0.4424], ["Ga", 0.6667, 0.1667, 0.4424], ["Ga", 0.8333, 0.5, 0.4424], ["Ga", 0.0, 0.8333, 0.4424], ["Ga", 1.0, 0.3333, 0.4424], ["N", 0.0, 0.5, 0.4284], ["N", 0.1667, 0.8333, 0.4284], ["N", 0.0, 0.0, 0.4284], ["N", 0.1667, 0.3333, 0.4284], ["N", 0.3333, 0.6667, 0.4284], ["N", 0.3333, 0.1667, 0.4284], ["N", 0.5, 0.5, 0.4284], ["N", 0.6667, 0.8333, 0.4284], ["N", 0.5, 0.0, 0.4284], ["N", 0.6667, 0.3333, 0.4284], ["N", 0.8333, 0.6667, 0.4284], ["N", 0.8333, 0.1667, 0.4284], ["Ga", 0.0, 0.5, 0.3857], ["Ga", 0.1667, 0.8333, 0.3857], ["Ga", 0.0, 0.0, 0.3857], ["Ga", 0.1667, 0.3333, 0.3857], ["Ga", 0.3333, 0.6667, 0.3857], ["Ga", 0.3333, 0.1667, 0.3857], ["Ga", 0.5, 0.5, 0.3857], ["Ga", 0.6667, 0.8333, 0.3857], ["Ga", 0.5, 0.0, 0.3857], ["Ga", 0.6667, 0.3333, 0.3857], ["Ga", 0.8333, 0.6667, 0.3857], ["Ga", 0.8333, 0.1667, 0.3857], ["N", 0.1667, 0.6667, 0.3717], ["N", 0.3333, 1.0, 0.3717], ["N", 0.1667, 0.1667, 0.3717], ["N", 0.3333, 0.5, 0.3717], ["N", 0.5, 0.8333, 0.3717], ["N", 0.5, 0.3333, 0.3717], ["N", 0.6667, 0.6667, 0.3717], ["N", 0.8333, 1.0, 0.3717], ["N", 0.6667, 0.1667, 0.3717], ["N", 0.8333, 0.5, 0.3717], ["N", 0.0, 0.8333, 0.3717], ["N", 1.0, 0.3333, 0.3717], ["H", 0.3333, 1.0, 0.3495], ["H", 0.1667, 0.1667, 0.3495], ["H", 0.3333, 0.5, 0.3495], ["H", 0.5, 0.8333, 0.3495], ["H", 0.6667, 0.6667, 0.3495], ["H", 0.6667, 0.1667, 0.3495], ["H", 0.8333, 0.5, 0.3495], ["H", 0.0, 0.8333, 0.3495], ["H", 1.0, 0.3333, 0.3495], ["Ga", 0.0024, 0.4979, 0.0001], ["Ga", 0.1712, 0.8305, 0.9992], ["Ga", 0.999, 0.9991, 0.9992], ["Ga", 0.164, 0.3288, 0.0019], ["Ga", 0.3289, 0.6596, 0.0015], ["Ga", 0.3333, 0.1703, 0.9999], ["Ga", 0.5037, 0.5049, 0.9986], ["Ga", 0.663, 0.8342, 0.0006], ["Ga", 0.4972, 0.0011, 0.9997], ["Ga", 0.6679, 0.3391, 0.9978], ["Ga", 0.8363, 0.6679, 0.9991], ["Ga", 0.8323, 0.1658, 0.0009], ["N", 0.1651, 0.6636, 0.0149], ["N", 0.3336, 0.0033, 0.0139], ["N", 0.1646, 0.163, 0.0145], ["N", 0.3333, 0.4944, 0.0143], ["N", 0.4949, 0.8328, 0.0142], ["N", 0.502, 0.3366, 0.0131], ["N", 0.6697, 0.6694, 0.0139], ["N", 0.8327, 0.9992, 0.014], ["N", 0.6665, 0.1695, 0.0126], ["N", 0.8349, 0.5004, 0.0132], ["N", 0.0036, 0.835, 0.0127], ["N", 0.9981, 0.3309, 0.0149], ["Ga", 0.1663, 0.6665, 0.0569], ["Ga", 0.3333, 0.0003, 0.0564], ["Ga", 0.1664, 0.1656, 0.0568], ["Ga", 0.334, 0.4991, 0.0568], ["Ga", 0.4994, 0.8335, 0.0566], ["Ga", 0.5007, 0.3341, 0.056], ["Ga", 0.6671, 0.6668, 0.0563], ["Ga", 0.8337, 0.9999, 0.0566], ["Ga", 0.6666, 0.1675, 0.056], ["Ga", 0.8334, 0.4999, 0.056], ["Ga", 0.0007, 0.8337, 0.0559], ["Ga", 0.9996, 0.3333, 0.0571], ["N", 0.0, 0.5, 0.0707], ["N", 0.1667, 0.8333, 0.0707], ["N", 0.0, 0.0, 0.0707], ["N", 0.1667, 0.3333, 0.0707], ["N", 0.3333, 0.6667, 0.0707], ["N", 0.3333, 0.1667, 0.0707], ["N", 0.5, 0.5, 0.0707], ["N", 0.6667, 0.8333, 0.0707], ["N", 0.5, 0.0, 0.0707], ["N", 0.6667, 0.3333, 0.0707], ["N", 0.8333, 0.6667, 0.0707], ["N", 0.8333, 0.1667, 0.0707], ["Ga", 0.0, 0.5, 0.1134], ["Ga", 0.1667, 0.8333, 0.1134], ["Ga", 0.0, 0.0, 0.1134], ["Ga", 0.1667, 0.3333, 0.1134], ["Ga", 0.3333, 0.6667, 0.1134], ["Ga", 0.3333, 0.1667, 0.1134], ["Ga", 0.5, 0.5, 0.1134], ["Ga", 0.6667, 0.8333, 0.1134], ["Ga", 0.5, 0.0, 0.1134], ["Ga", 0.6667, 0.3333, 0.1134], ["Ga", 0.8333, 0.6667, 0.1134], ["Ga", 0.8333, 0.1667, 0.1134], ["N", 0.1667, 0.6667, 0.1274], ["N", 0.3333, 1.0, 0.1274], ["N", 0.1667, 0.1667, 0.1274], ["N", 0.3333, 0.5, 0.1274], ["N", 0.5, 0.8333, 0.1274], ["N", 0.5, 0.3333, 0.1274], ["N", 0.6667, 0.6667, 0.1274], ["N", 0.8333, 1.0, 0.1274], ["N", 0.6667, 0.1667, 0.1274], ["N", 0.8333, 0.5, 0.1274], ["N", 0.0, 0.8333, 0.1274], ["N", 1.0, 0.3333, 0.1274], ["Ga", 0.1667, 0.6667, 0.1701], ["Ga", 0.3333, 1.0, 0.1701], ["Ga", 0.1667, 0.1667, 0.1701], ["Ga", 0.3333, 0.5, 0.1701], ["Ga", 0.5, 0.8333, 0.1701], ["Ga", 0.5, 0.3333, 0.1701], ["Ga", 0.6667, 0.6667, 0.1701], ["Ga", 0.8333, 1.0, 0.1701], ["Ga", 0.6667, 0.1667, 0.1701], ["Ga", 0.8333, 0.5, 0.1701], ["Ga", 0.0, 0.8333, 0.1701], ["Ga", 1.0, 0.3333, 0.1701], ["N", 0.0, 0.5, 0.1841], ["N", 0.1667, 0.8333, 0.1841], ["N", 0.0, 0.0, 0.1841], ["N", 0.1667, 0.3333, 0.1841], ["N", 0.3333, 0.6667, 0.1841], ["N", 0.3333, 0.1667, 0.1841], ["N", 0.5, 0.5, 0.1841], ["N", 0.6667, 0.8333, 0.1841], ["N", 0.5, 0.0, 0.1841], ["N", 0.6667, 0.3333, 0.1841], ["N", 0.8333, 0.6667, 0.1841], ["N", 0.8333, 0.1667, 0.1841], ["Ga", 0.0, 0.5, 0.2268], ["Ga", 0.1667, 0.8333, 0.2268], ["Ga", 0.0, 0.0, 0.2268], ["Ga", 0.1667, 0.3333, 0.2268], ["Ga", 0.3333, 0.6667, 0.2268], ["Ga", 0.3333, 0.1667, 0.2268], ["Ga", 0.5, 0.5, 0.2268], ["Ga", 0.6667, 0.8333, 0.2268], ["Ga", 0.5, 0.0, 0.2268], ["Ga", 0.6667, 0.3333, 0.2268], ["Ga", 0.8333, 0.6667, 0.2268], ["Ga", 0.8333, 0.1667, 0.2268], ["N", 0.1667, 0.6667, 0.2407], ["N", 0.3333, 1.0, 0.2407], ["N", 0.1667, 0.1667, 0.2407], ["N", 0.3333, 0.5, 0.2407], ["N", 0.5, 0.8333, 0.2407], ["N", 0.5, 0.3333, 0.2407], ["N", 0.6667, 0.6667, 0.2407], ["N", 0.8333, 1.0, 0.2407], ["N", 0.6667, 0.1667, 0.2407], ["N", 0.8333, 0.5, 0.2407], ["N", 0.0, 0.8333, 0.2407], ["N", 1.0, 0.3333, 0.2407], ["H", 0.3333, 1.0, 0.263], ["H", 0.1667, 0.1667, 0.263], ["H", 0.3333, 0.5, 0.263], ["H", 0.5, 0.8333, 0.263], ["H", 0.6667, 0.6667, 0.263], ["H", 0.6667, 0.1667, 0.263], ["H", 0.8333, 0.5, 0.263], ["H", 0.0, 0.8333, 0.263], ["H", 1.0, 0.3333, 0.263], ["Y", 0.7475, 0.9284, 0.8736], ["Y", 0.1369, 0.6519, 0.8703], ["O", 0.2714, 0.5809, 0.6512], ["O", 0.0494, 0.7444, 0.9065], ["O", 0.6414, 0.8315, 0.9611], ["O", 0.1669, 0.3365, 0.7096], ["O", 0.4525, 0.1357, 0.9099], ["O", 0.2115, 0.8568, 0.6536], ["Y", 0.8522, 0.853, 0.7503], ["O", 0.6122, 0.2372, 0.6924], ["O", 0.5915, 0.3612, 0.7856], ["Y", 0.4449, 0.613, 0.8776], ["O", 0.2024, 0.3126, 0.8335], ["Y", 0.0216, 0.7885, 0.6807], ["O", 0.0218, 0.7831, 0.8541], ["O", 0.146, 0.4918, 0.7588], ["Y", 0.7012, 0.7112, 0.934], ["O", 0.7171, 0.1969, 0.7598], ["O", 0.7366, 0.5772, 0.8212], ["O", 0.468, 0.2897, 0.8527], ["O", 0.9918, 0.0211, 0.9577], ["Y", 0.4705, 0.3549, 0.9292], ["Y", 0.1668, 0.473, 0.8076], ["Y", 0.1474, 0.2083, 0.8778], ["O", 0.3028, 0.3924, 0.9023], ["O", 0.1786, 0.7229, 0.7063], ["O", 0.5018, 0.0085, 0.9588], ["Y", 0.8076, 0.3164, 0.8009], ["O", 0.4903, 0.9875, 0.6523], ["O", 0.6551, 0.8574, 0.6548], ["Si", 0.9855, 0.1596, 0.9475], ["O", 0.8463, 0.6711, 0.9587], ["O", 0.9706, 0.2662, 0.7923], ["O", 0.2217, 0.1152, 0.7969], ["O", 0.8659, 0.8558, 0.703], ["O", 0.4501, 0.6218, 0.7036], ["O", 0.3037, 0.6694, 0.9014], ["O", 0.8171, 0.6494, 0.6541], ["Y", 0.5072, 0.1085, 0.8655], ["Y", 0.967, 0.2592, 0.7416], ["Y", 0.6774, 0.4548, 0.8634], ["O", 0.1734, 0.0079, 0.7037], ["O", 0.9371, 0.4074, 0.7109], ["Y", 0.3531, 0.3736, 0.6777], ["O", 0.3656, 0.9043, 0.8469], ["Si", 0.3368, 0.7895, 0.8218], ["O", 0.6092, 0.7605, 0.8457], ["O", 0.7511, 0.3702, 0.8984], ["O", 0.8428, 0.1591, 0.959], ["O", 0.6029, 0.5364, 0.8976], ["Y", 0.5764, 0.2845, 0.7376], ["Y", 0.5502, 0.9735, 0.755], ["O", 0.3959, 0.5074, 0.7896], ["Y", 0.3761, 0.0547, 0.683], ["Y", 0.8968, 0.5374, 0.9321], ["O", 0.9966, 0.1959, 0.9126], ["Y", 0.1765, 0.4756, 0.9312], ["O", 0.4155, 0.078, 0.7449], ["O", 0.7009, 0.2575, 0.8415], ["O", 0.1445, 0.2785, 0.6522], ["O", 0.027, 0.4741, 0.8987], ["Y", 0.0286, 0.6046, 0.7389], ["O", 0.9865, 0.5321, 0.6518], ["O", 0.0214, 0.0827, 0.7531], ["Si", 0.7136, 0.5235, 0.7873], ["O", 0.6895, 0.6278, 0.7673], ["Y", 0.1996, 0.0288, 0.752], ["O", 0.8581, 0.6004, 0.7108], ["Y", 0.0163, 0.1034, 0.8066], ["O", 0.1372, 0.0072, 0.8907], ["O", 0.8631, 0.5272, 0.7803], ["O", 0.2043, 0.8302, 0.9603], ["Y", 0.0296, 0.0826, 0.6891], ["O", 0.5287, 0.516, 0.6523], ["Y", 0.3401, 0.4863, 0.7405], ["O", 0.8624, 0.8289, 0.8938], ["O", 0.6739, 0.351, 0.9566], ["O", 0.9357, 0.1167, 0.8538], ["O", 0.3129, 0.6458, 0.8399], ["O", 0.671, 0.8711, 0.7617], ["Y", 0.36, 0.7538, 0.6823], ["O", 0.3262, 0.1836, 0.9595], ["Y", 0.6865, 0.0676, 0.6791], ["Y", 0.8786, 0.2897, 0.8728], ["O", 0.4553, 0.8356, 0.7967], ["O", 0.992, 0.4578, 0.8376], ["O", 0.1242, 0.2954, 0.9617], ["O", 0.5856, 0.7852, 0.9049], ["O", 0.8413, 0.2398, 0.6508], ["Y", 0.2484, 0.9983, 0.934], ["O", 0.3217, 0.6277, 0.9621], ["O", 0.4258, 0.3501, 0.723], ["O", 0.358, 0.1983, 0.6537], ["O", 0.0007, 0.9575, 0.6516], ["O", 0.1795, 0.7251, 0.8083], ["Y", 0.7966, 0.4448, 0.6784], ["O", 0.5258, 0.5215, 0.9585], ["O", 0.8837, 0.8771, 0.8021], ["O", 0.0119, 0.4851, 0.9601], ["O", 0.5094, 0.9355, 0.7089], ["Si", 0.012, 0.843, 0.8861], ["Y", 0.9854, 0.7486, 0.8074], ["Y", 0.382, 0.3127, 0.8116], ["O", 0.8702, 0.1238, 0.7045], ["Y", 0.4523, 0.8084, 0.9382], ["O", 0.6792, 0.0832, 0.8887], ["Y", 0.6607, 0.1742, 0.9327], ["Y", 0.6709, 0.7038, 0.6803], ["O", 0.0418, 0.8112, 0.7603], ["Y", 0.0599, 0.4013, 0.6731], ["Y", 0.5971, 0.7302, 0.7992]]}, "structure_after_r2scan": {"lattice_angstrom": [[9.567, 5.524, 0.0], [-9.567, 5.524, 0.0], [0.0, 0.0, 45.811]], "sites_fractional": [["Ga", 0.0006, 0.5081, 0.6119], ["Ga", 0.174, 0.8379, 0.6143], ["Ga", 0.0004, 0.9943, 0.6134], ["Ga", 0.1663, 0.3248, 0.6123], ["Ga", 0.3229, 0.651, 0.6129], ["Ga", 0.3336, 0.168, 0.6137], ["Ga", 0.507, 0.5058, 0.6127], ["Ga", 0.6655, 0.8404, 0.6146], ["Ga", 0.4934, 0.993, 0.6129], ["Ga", 0.6636, 0.3292, 0.6034], ["Ga", 0.8323, 0.6682, 0.6139], ["Ga", 0.8409, 0.1781, 0.6135], ["N", 0.1682, 0.6702, 0.5982], ["N", 0.3357, 0.0048, 0.5984], ["N", 0.1661, 0.1603, 0.5981], ["N", 0.3345, 0.492, 0.5983], ["N", 0.4928, 0.8253, 0.5995], ["N", 0.4995, 0.3352, 0.598], ["N", 0.6702, 0.6752, 0.5991], ["N", 0.8352, 0.0058, 0.6001], ["N", 0.6652, 0.1616, 0.5985], ["N", 0.8296, 0.4999, 0.5979], ["N", 0.0017, 0.8279, 0.5989], ["N", 0.0064, 0.3413, 0.5986], ["Ga", 0.1677, 0.6683, 0.556], ["Ga", 0.333, 0.0004, 0.5562], ["Ga", 0.1663, 0.1654, 0.556], ["Ga", 0.3332, 0.499, 0.556], ["Ga", 0.4989, 0.8314, 0.5566], ["Ga", 0.4971, 0.3334, 0.555], ["Ga", 0.6677, 0.6687, 0.5565], ["Ga", 0.8338, 0.0004, 0.5569], ["Ga", 0.6664, 0.1632, 0.5551], ["Ga", 0.8351, 0.5027, 0.5549], ["Ga", 0.0009, 0.8327, 0.5565], ["Ga", 0.0015, 0.3346, 0.5561], ["N", 0.0, 0.5, 0.5418], ["N", 0.1667, 0.8333, 0.5418], ["N", 0.0, 0.0, 0.5418], ["N", 0.1667, 0.3333, 0.5418], ["N", 0.3333, 0.6667, 0.5418], ["N", 0.3333, 0.1667, 0.5418], ["N", 0.5, 0.5, 0.5418], ["N", 0.6667, 0.8333, 0.5418], ["N", 0.5, 0.0, 0.5418], ["N", 0.6667, 0.3333, 0.5418], ["N", 0.8333, 0.6667, 0.5418], ["N", 0.8333, 0.1667, 0.5418], ["Ga", 0.0, 0.5, 0.4991], ["Ga", 0.1667, 0.8333, 0.4991], ["Ga", 0.0, 0.0, 0.4991], ["Ga", 0.1667, 0.3333, 0.4991], ["Ga", 0.3333, 0.6667, 0.4991], ["Ga", 0.3333, 0.1667, 0.4991], ["Ga", 0.5, 0.5, 0.4991], ["Ga", 0.6667, 0.8333, 0.4991], ["Ga", 0.5, 0.0, 0.4991], ["Ga", 0.6667, 0.3333, 0.4991], ["Ga", 0.8333, 0.6667, 0.4991], ["Ga", 0.8333, 0.1667, 0.4991], ["N", 0.1667, 0.6667, 0.4851], ["N", 0.3333, 1.0, 0.4851], ["N", 0.1667, 0.1667, 0.4851], ["N", 0.3333, 0.5, 0.4851], ["N", 0.5, 0.8333, 0.4851], ["N", 0.5, 0.3333, 0.4851], ["N", 0.6667, 0.6667, 0.4851], ["N", 0.8333, 1.0, 0.4851], ["N", 0.6667, 0.1667, 0.4851], ["N", 0.8333, 0.5, 0.4851], ["N", 0.0, 0.8333, 0.4851], ["N", 1.0, 0.3333, 0.4851], ["Ga", 0.1667, 0.6667, 0.4424], ["Ga", 0.3333, 1.0, 0.4424], ["Ga", 0.1667, 0.1667, 0.4424], ["Ga", 0.3333, 0.5, 0.4424], ["Ga", 0.5, 0.8333, 0.4424], ["Ga", 0.5, 0.3333, 0.4424], ["Ga", 0.6667, 0.6667, 0.4424], ["Ga", 0.8333, 1.0, 0.4424], ["Ga", 0.6667, 0.1667, 0.4424], ["Ga", 0.8333, 0.5, 0.4424], ["Ga", 0.0, 0.8333, 0.4424], ["Ga", 1.0, 0.3333, 0.4424], ["N", 0.0, 0.5, 0.4284], ["N", 0.1667, 0.8333, 0.4284], ["N", 0.0, 0.0, 0.4284], ["N", 0.1667, 0.3333, 0.4284], ["N", 0.3333, 0.6667, 0.4284], ["N", 0.3333, 0.1667, 0.4284], ["N", 0.5, 0.5, 0.4284], ["N", 0.6667, 0.8333, 0.4284], ["N", 0.5, 0.0, 0.4284], ["N", 0.6667, 0.3333, 0.4284], ["N", 0.8333, 0.6667, 0.4284], ["N", 0.8333, 0.1667, 0.4284], ["Ga", 0.0, 0.5, 0.3857], ["Ga", 0.1667, 0.8333, 0.3857], ["Ga", 0.0, 0.0, 0.3857], ["Ga", 0.1667, 0.3333, 0.3857], ["Ga", 0.3333, 0.6667, 0.3857], ["Ga", 0.3333, 0.1667, 0.3857], ["Ga", 0.5, 0.5, 0.3857], ["Ga", 0.6667, 0.8333, 0.3857], ["Ga", 0.5, 0.0, 0.3857], ["Ga", 0.6667, 0.3333, 0.3857], ["Ga", 0.8333, 0.6667, 0.3857], ["Ga", 0.8333, 0.1667, 0.3857], ["N", 0.1667, 0.6667, 0.3717], ["N", 0.3333, 1.0, 0.3717], ["N", 0.1667, 0.1667, 0.3717], ["N", 0.3333, 0.5, 0.3717], ["N", 0.5, 0.8333, 0.3717], ["N", 0.5, 0.3333, 0.3717], ["N", 0.6667, 0.6667, 0.3717], ["N", 0.8333, 1.0, 0.3717], ["N", 0.6667, 0.1667, 0.3717], ["N", 0.8333, 0.5, 0.3717], ["N", 0.0, 0.8333, 0.3717], ["N", 1.0, 0.3333, 0.3717], ["H", 0.3333, 1.0, 0.3495], ["H", 0.1667, 0.1667, 0.3495], ["H", 0.3333, 0.5, 0.3495], ["H", 0.5, 0.8333, 0.3495], ["H", 0.6667, 0.6667, 0.3495], ["H", 0.6667, 0.1667, 0.3495], ["H", 0.8333, 0.5, 0.3495], ["H", 0.0, 0.8333, 0.3495], ["H", 1.0, 0.3333, 0.3495], ["Ga", 0.0019, 0.4987, 0.0002], ["Ga", 0.1736, 0.832, 0.9992], ["Ga", 0.9986, 0.9997, 0.9993], ["Ga", 0.1635, 0.329, 0.0019], ["Ga", 0.329, 0.6595, 0.0015], ["Ga", 0.3329, 0.1698, 0.9998], ["Ga", 0.503, 0.5037, 0.9986], ["Ga", 0.6621, 0.8339, 0.0005], ["Ga", 0.4986, 0.002, 0.0003], ["Ga", 0.6681, 0.3391, 0.9981], ["Ga", 0.8361, 0.6687, 0.999], ["Ga", 0.8322, 0.1661, 0.001], ["N", 0.1655, 0.6644, 0.0148], ["N", 0.3346, 0.0043, 0.0141], ["N", 0.1643, 0.1635, 0.0144], ["N", 0.3331, 0.4942, 0.0142], ["N", 0.4946, 0.8325, 0.0144], ["N", 0.5016, 0.336, 0.0131], ["N", 0.669, 0.669, 0.0137], ["N", 0.8323, 0.9992, 0.0139], ["N", 0.6677, 0.1706, 0.0131], ["N", 0.835, 0.5016, 0.0133], ["N", 0.0045, 0.8358, 0.0123], ["N", 0.9982, 0.3316, 0.0149], ["Ga", 0.1663, 0.6666, 0.0569], ["Ga", 0.3334, 0.0007, 0.0564], ["Ga", 0.1665, 0.1658, 0.0568], ["Ga", 0.3339, 0.4991, 0.0568], ["Ga", 0.4992, 0.8335, 0.0567], ["Ga", 0.5004, 0.3339, 0.0559], ["Ga", 0.6671, 0.6667, 0.0562], ["Ga", 0.8334, 0.9997, 0.0566], ["Ga", 0.6667, 0.1677, 0.0562], ["Ga", 0.8333, 0.5001, 0.0561], ["Ga", 0.0008, 0.8338, 0.0558], ["Ga", 0.9997, 0.3335, 0.0571], ["N", 0.0, 0.5, 0.0707], ["N", 0.1667, 0.8333, 0.0707], ["N", 0.0, 0.0, 0.0707], ["N", 0.1667, 0.3333, 0.0707], ["N", 0.3333, 0.6667, 0.0707], ["N", 0.3333, 0.1667, 0.0707], ["N", 0.5, 0.5, 0.0707], ["N", 0.6667, 0.8333, 0.0707], ["N", 0.5, 0.0, 0.0707], ["N", 0.6667, 0.3333, 0.0707], ["N", 0.8333, 0.6667, 0.0707], ["N", 0.8333, 0.1667, 0.0707], ["Ga", 0.0, 0.5, 0.1134], ["Ga", 0.1667, 0.8333, 0.1134], ["Ga", 0.0, 0.0, 0.1134], ["Ga", 0.1667, 0.3333, 0.1134], ["Ga", 0.3333, 0.6667, 0.1134], ["Ga", 0.3333, 0.1667, 0.1134], ["Ga", 0.5, 0.5, 0.1134], ["Ga", 0.6667, 0.8333, 0.1134], ["Ga", 0.5, 0.0, 0.1134], ["Ga", 0.6667, 0.3333, 0.1134], ["Ga", 0.8333, 0.6667, 0.1134], ["Ga", 0.8333, 0.1667, 0.1134], ["N", 0.1667, 0.6667, 0.1274], ["N", 0.3333, 1.0, 0.1274], ["N", 0.1667, 0.1667, 0.1274], ["N", 0.3333, 0.5, 0.1274], ["N", 0.5, 0.8333, 0.1274], ["N", 0.5, 0.3333, 0.1274], ["N", 0.6667, 0.6667, 0.1274], ["N", 0.8333, 1.0, 0.1274], ["N", 0.6667, 0.1667, 0.1274], ["N", 0.8333, 0.5, 0.1274], ["N", 0.0, 0.8333, 0.1274], ["N", 1.0, 0.3333, 0.1274], ["Ga", 0.1667, 0.6667, 0.1701], ["Ga", 0.3333, 1.0, 0.1701], ["Ga", 0.1667, 0.1667, 0.1701], ["Ga", 0.3333, 0.5, 0.1701], ["Ga", 0.5, 0.8333, 0.1701], ["Ga", 0.5, 0.3333, 0.1701], ["Ga", 0.6667, 0.6667, 0.1701], ["Ga", 0.8333, 1.0, 0.1701], ["Ga", 0.6667, 0.1667, 0.1701], ["Ga", 0.8333, 0.5, 0.1701], ["Ga", 0.0, 0.8333, 0.1701], ["Ga", 1.0, 0.3333, 0.1701], ["N", 0.0, 0.5, 0.1841], ["N", 0.1667, 0.8333, 0.1841], ["N", 0.0, 0.0, 0.1841], ["N", 0.1667, 0.3333, 0.1841], ["N", 0.3333, 0.6667, 0.1841], ["N", 0.3333, 0.1667, 0.1841], ["N", 0.5, 0.5, 0.1841], ["N", 0.6667, 0.8333, 0.1841], ["N", 0.5, 0.0, 0.1841], ["N", 0.6667, 0.3333, 0.1841], ["N", 0.8333, 0.6667, 0.1841], ["N", 0.8333, 0.1667, 0.1841], ["Ga", 0.0, 0.5, 0.2268], ["Ga", 0.1667, 0.8333, 0.2268], ["Ga", 0.0, 0.0, 0.2268], ["Ga", 0.1667, 0.3333, 0.2268], ["Ga", 0.3333, 0.6667, 0.2268], ["Ga", 0.3333, 0.1667, 0.2268], ["Ga", 0.5, 0.5, 0.2268], ["Ga", 0.6667, 0.8333, 0.2268], ["Ga", 0.5, 0.0, 0.2268], ["Ga", 0.6667, 0.3333, 0.2268], ["Ga", 0.8333, 0.6667, 0.2268], ["Ga", 0.8333, 0.1667, 0.2268], ["N", 0.1667, 0.6667, 0.2407], ["N", 0.3333, 1.0, 0.2407], ["N", 0.1667, 0.1667, 0.2407], ["N", 0.3333, 0.5, 0.2407], ["N", 0.5, 0.8333, 0.2407], ["N", 0.5, 0.3333, 0.2407], ["N", 0.6667, 0.6667, 0.2407], ["N", 0.8333, 1.0, 0.2407], ["N", 0.6667, 0.1667, 0.2407], ["N", 0.8333, 0.5, 0.2407], ["N", 0.0, 0.8333, 0.2407], ["N", 1.0, 0.3333, 0.2407], ["H", 0.3333, 1.0, 0.263], ["H", 0.1667, 0.1667, 0.263], ["H", 0.3333, 0.5, 0.263], ["H", 0.5, 0.8333, 0.263], ["H", 0.6667, 0.6667, 0.263], ["H", 0.6667, 0.1667, 0.263], ["H", 0.8333, 0.5, 0.263], ["H", 0.0, 0.8333, 0.263], ["H", 1.0, 0.3333, 0.263], ["Y", 0.7428, 0.9293, 0.874], ["Y", 0.1303, 0.6506, 0.8702], ["O", 0.2713, 0.5863, 0.651], ["O", 0.049, 0.7512, 0.9075], ["O", 0.6367, 0.8275, 0.9612], ["O", 0.1594, 0.3317, 0.7097], ["O", 0.4428, 0.1295, 0.9104], ["O", 0.2082, 0.8595, 0.6539], ["Y", 0.85, 0.8615, 0.7507], ["O", 0.6114, 0.2373, 0.692], ["O", 0.5846, 0.3646, 0.7845], ["Y", 0.4398, 0.6151, 0.8777], ["O", 0.1978, 0.3145, 0.833], ["Y", 0.0185, 0.7912, 0.681], ["O", 0.0059, 0.7687, 0.8546], ["O", 0.1408, 0.4928, 0.7585], ["Y", 0.6934, 0.7071, 0.934], ["O", 0.7121, 0.2026, 0.76], ["O", 0.7206, 0.5773, 0.8207], ["O", 0.4621, 0.2921, 0.8534], ["O", 0.994, 0.0233, 0.9575], ["Y", 0.4609, 0.3511, 0.9282], ["Y", 0.1621, 0.4749, 0.8072], ["Y", 0.1419, 0.2098, 0.8771], ["O", 0.2959, 0.3924, 0.9022], ["O", 0.1727, 0.7186, 0.7058], ["O", 0.5116, 0.0108, 0.96], ["Y", 0.804, 0.3211, 0.8012], ["O", 0.4877, 0.9847, 0.6527], ["O", 0.6553, 0.8567, 0.6552], ["Si", 0.9844, 0.1606, 0.9474], ["O", 0.8423, 0.6712, 0.9586], ["O", 0.965, 0.2678, 0.7921], ["O", 0.2224, 0.1206, 0.7966], ["O", 0.8644, 0.8529, 0.7034], ["O", 0.4431, 0.6182, 0.7033], ["O", 0.2971, 0.6696, 0.9015], ["O", 0.8168, 0.6503, 0.6542], ["Y", 0.5006, 0.1102, 0.8658], ["Y", 0.9601, 0.2591, 0.7418], ["Y", 0.6726, 0.4578, 0.8633], ["O", 0.1699, 0.0121, 0.7034], ["O", 0.9349, 0.4054, 0.7102], ["Y", 0.3513, 0.3712, 0.678], ["O", 0.3595, 0.9056, 0.8471], ["Si", 0.3311, 0.7914, 0.8219], ["O", 0.6037, 0.7633, 0.8459], ["O", 0.7421, 0.37, 0.8983], ["O", 0.842, 0.1595, 0.9592], ["O", 0.5947, 0.5358, 0.8973], ["Y", 0.5745, 0.2873, 0.7371], ["Y", 0.5481, 0.978, 0.7554], ["O", 0.3898, 0.5091, 0.7893], ["Y", 0.3733, 0.0552, 0.6832], ["Y", 0.8903, 0.5357, 0.9322], ["O", 0.9929, 0.1945, 0.9125], ["Y", 0.1717, 0.4772, 0.9311], ["O", 0.4128, 0.0804, 0.7433], ["O", 0.6947, 0.261, 0.8415], ["O", 0.148, 0.2847, 0.6523], ["O", 0.0188, 0.4731, 0.8988], ["Y", 0.0234, 0.6044, 0.7387], ["O", 0.983, 0.5287, 0.6512], ["O", 0.0222, 0.0875, 0.754], ["Si", 0.7066, 0.527, 0.7868], ["O", 0.6874, 0.6349, 0.7668], ["Y", 0.1978, 0.0319, 0.7518], ["O", 0.8499, 0.5942, 0.711], ["Y", 0.016, 0.1087, 0.8064], ["O", 0.1281, 0.0059, 0.8886], ["O", 0.8572, 0.531, 0.7807], ["O", 0.2144, 0.838, 0.9604], ["Y", 0.0218, 0.0834, 0.6894], ["O", 0.5266, 0.515, 0.6526], ["Y", 0.3336, 0.4842, 0.7403], ["O", 0.8554, 0.8263, 0.8942], ["O", 0.6766, 0.3516, 0.957], ["O", 0.9299, 0.1203, 0.8537], ["O", 0.308, 0.6476, 0.8398], ["O", 0.6714, 0.8803, 0.7639], ["Y", 0.3595, 0.7565, 0.6824], ["O", 0.3234, 0.1804, 0.9594], ["Y", 0.6843, 0.0677, 0.6799], ["Y", 0.8715, 0.2897, 0.8723], ["O", 0.4496, 0.8385, 0.7968], ["O", 0.9872, 0.4579, 0.8374], ["O", 0.1228, 0.2972, 0.9616], ["O", 0.5804, 0.786, 0.9052], ["O", 0.8497, 0.2318, 0.6522], ["Y", 0.232, 0.9943, 0.9333], ["O", 0.3198, 0.6283, 0.9621], ["O", 0.4209, 0.3499, 0.7231], ["O", 0.3592, 0.1992, 0.6536], ["O", 0.9965, 0.96, 0.652], ["O", 0.1736, 0.7264, 0.8086], ["Y", 0.7962, 0.444, 0.6783], ["O", 0.5217, 0.5155, 0.9584], ["O", 0.8863, 0.8822, 0.8026], ["O", 0.0095, 0.4889, 0.9602], ["O", 0.5057, 0.9343, 0.7095], ["Si", 0.0042, 0.84, 0.8858], ["Y", 0.9808, 0.7503, 0.807], ["Y", 0.38, 0.3173, 0.8117], ["O", 0.8532, 0.1048, 0.7082], ["Y", 0.4466, 0.8106, 0.9383], ["O", 0.6741, 0.0849, 0.8885], ["Y", 0.657, 0.1742, 0.9327], ["Y", 0.6691, 0.702, 0.6806], ["O", 0.0385, 0.814, 0.7598], ["Y", 0.0679, 0.4115, 0.6731], ["Y", 0.5909, 0.7308, 0.7996]]}, "definitions": "The barrier for holes is the channel's valence edge less the insulator's, and that for electrons is the insulator's conduction edge less the channel's. By our own rule, the glass's valence edge passes over one filled level for every 20 anions, which in oxides usually puts it 0.2 to 0.7 eV under the highest, and with nitrogen can put it further. Its conduction edge passes over up to as many empty levels that are spread over fewer than ten atoms.", "run_times": ["r²SCAN and HSE06 on the channel's crystal (4 atoms): 11 s on 16 vCPUs (Intel Xeon).", "melt, quench and vibrations of the glass with PET-MAD, 6 runs (102 atoms): 940 to 2,115 s each on 4 vCPUs (AMD EPYC, Intel Xeon).", "r²SCAN relaxation of the glass in the DFT code, 6 runs (102 atoms): 167 to 469 s each on 16 vCPUs (AMD EPYC, Intel Xeon).", "levels of the glass in the DFT code, once with HSE06 and twice with dielectric-dependent PBE0, 6 runs (102 atoms): 212 to 444 s each on 16 vCPUs (AMD EPYC, Intel Xeon).", "melt and quench of the insulator on the channel with PET-MAD, 10 runs (279 atoms): 1,203 to 3,308 s each on 16 vCPUs (AMD EPYC).", "r²SCAN relaxation of the stack in the DFT code, 10 runs (369 atoms): 279 to 573 s each on 16 vCPUs (AMD EPYC, Intel Xeon)."]}